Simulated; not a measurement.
{"material": "Eu on In₂AsP(110)", "family": "semiconductors under one contact", "design": {"semiconductor": "In2AsP", "face": "(110)", "contact": "Eu"}, "name": "Eu on In₂AsP(110)", "semiconductor": "In2AsP", "semiconductor_face": "(110)", "contact": "Eu", "contact_structure": "bcc", "contact_space_group": "Im-3m", "spin": "collinear, started from parallel moments", "terminating_element": null, "segregated_element": null, "method": "Periodic cells of alternating semiconductor and contact, each with two interfaces and its own orientation of the contact, which takes the strain. The learned potential PET-MAD chose each cell's endings and arrangement. Our DFT code then relaxed all but the semiconductor's middle in r²SCAN (PAW, 480 eV). A barrier joins r²SCAN's Fermi level to the bulk's HSE06 band edges through the electrostatic potential in that middle, with spin–orbit coupling in the valence edge. It and the interface energy are means of the cell's two interfaces. The interface energy is against the bulk semiconductor and the strained contact, whose strain energy is r²SCAN's, at the chemical potentials given, which are in the middle of any range that is left free, and against the pure element for any added atoms. What any stress in that crystal adds to their difference is taken out. The comparison with measurements doesn't test that strain energy. The interface energy with no reservoir has each cell at the potentials that favour it least, of those that the two crystals allow with the difference between the two mixed elements held as given. A relaxation has settled once its forces are under 0.12 eV/Å and the next step promises under 0.03 eV, or once they are under 0.35 eV/Å and two steps have gained under 0.03 eV.", "check_against_measurements": {"summary": "The calculated electron barriers were compared with 84 published values, for cleanly laid metals and a few silicides on 16 semiconductors, and their difference between two semiconductors under one contact was 0.42 eV off (root mean square), or 0.38 eV without two partly finished cases. Diamond, SiC, GaN and ZnO were then set aside, as their barriers had been 0.6 to 1.2 eV off in separate checks of changing the contact, and on the other eleven it was 0.30 eV off, against 0.58 eV for predicting none, with barriers that were 0.16 eV too low on average, and nearly 0.4 eV on ZnS, ZnTe and CdTe. The difference between two contacts on one III–V crystal was worse than predicting none, and so was that between two nitrides or other such compounds on Si or Ge. On Ge, counting a later comparison, six of the seven contacts that were calculated under 0.35 eV measure 0.49 to 0.60. The ordered alloys, InAs, GaSb, AlSb, AlP, BP, BAs, BeTe, CdSe, the polar faces of CdS, compound contacts on any of these but Si and Ge, hole barriers, interface energies and the effect of changing the face are unchecked.", "properties": {"electron barrier": {"bar": "missed, with an error in a change of 0.42 eV, against a bar of 0.40 and 1.50 for predicting no change, once two partly finished cases are counted", "least_change_taken_as_resolved": "0.45 eV"}}, "failed": {"a barrier's change between two contacts on one III–V crystal": "an error in a change of 0.22 eV, against a bar of 0.40 and 0.17 for predicting no change", "a barrier's change between two nitrides or other such compounds on Si or Ge": "an error in a change of 0.36 eV, against a bar of 0.40 and 0.26 for predicting no change"}}, "notes": ["arsenic's chemical potential is against its layers as r²SCAN relaxed them, which lie much further apart than in grey arsenic", "every interface is clean and at 0 K; the search lets the outer 3 to 4 Å of each crystal mix, which for a reactive metal can take up most or all of the contact, as that may be only 11 Å thick", "the search is short and can miss the lowest arrangement, and the barriers have no image lowering or band bending", "the k-mesh is shifted to leave out the zone's centre, so states at a band's very edge aren't sampled; a negative barrier means that the Fermi level lies in the band, and its size is rough", "VASP supplied the band edges' small steps from the k-mesh to the true extrema, and the spin–orbit shift", "the learned potential was given Sr in place of Eu", "the two mixed elements' chemical potentials differ as the energies of formation of InAs and InP do, or as nearly as the contact allows", "In₂AsP is an ordered crystal, which stands for the alloy with equal parts"], "caution": "Some of these results are doubtful; see the notes after them.", "electron_barrier_eV": 0.05, "hole_barrier_eV": 0.7, "hse06_band_gap_eV": 0.75, "interface_energy_J_per_m2": -3.36, "interface_energy_with_no_reservoir_J_per_m2": -3.13, "values_are": "means over the cells", "cells_without_a_result": 1, "barrier_standard_error_eV": 0.27, "barrier_standard_error_is": "from the difference between a cell's two interfaces", "chemical_potentials_against_the_elements_eV": {"In": -0.37, "As": -0.39, "P": -0.37, "Eu": 0.0}, "cells": [{"contact_face": "(100)", "contact_strains_percent": [1.3, -4.6], "area_angstrom2": 76.5, "formula": "As22Eu24In38P22", "electron_barrier_eV": 0.05, "hole_barrier_eV": 0.7, "interface_energy_J_per_m2": -3.36, "rough_electron_barriers_at_the_semiconductors_upper_and_lower_faces_from_the_field_in_its_middle_eV": [-0.22, 0.32], "depth_of_the_deepest_atom_whose_bonding_differs_from_the_bulks_angstrom": 4.0, "k_mesh": [4, 2, 1], "largest_force_eV_per_angstrom": 0.055, "relaxation_settled": true, "thickest_mixed_layer_angstrom": 7.7, "contact_atoms": 24, "contact_atoms_over_3.6_angstrom_from_the_semiconductors": 0, "structure_from_the_learned_potential": {"lattice_angstrom": [[0.0, 6.001, 0.0], [-12.744, 0.0, 0.0], [-0.694, -0.013, 41.775]], "species": ["As", "As", "In", "Eu", "P", "P", "Eu", "Eu", "Eu", "In", "As", "Eu", "Eu", "Eu", "P", "As", "As", "In", "Eu", "In", "As", "In", "In", "P", "In", "P", "In", "P", "In", "As", "As", "As", "In", "In", "In", "In", "P", "In", "P", "In", "P", "As", "As", "As", "In", "In", "In", "In", "P", "In", "P", "In", "P", "As", "As", "As", "In", "In", "In", "In", "P", "In", "P", "In", "P", "As", "In", "In", "In", "As", "As", "In", "In", "P", "In", "P", "P", "Eu", "In", "As", "As", "In", "As", "Eu", "In", "P", "Eu", "Eu", "In", "In", "Eu", "Eu", "Eu", "P", "As", "P", "P", "Eu", "Eu", "Eu", "Eu", "Eu", "Eu", "Eu", "Eu", "Eu"], "cartesian_positions_angstrom": [[-2.363, 5.048, -18.374], [-11.894, 2.098, -17.937], [-9.083, 5.691, -16.613], [-0.893, 0.497, -15.795], [-7.033, 4.135, -15.679], [-3.84, 1.159, -15.638], [-3.922, 4.088, -15.121], [-10.415, 2.82, -15.034], [-6.707, 1.266, -14.735], [-10.163, 5.944, -13.713], [-12.661, 1.356, -13.177], [-3.246, 1.167, -12.437], [-0.266, 4.396, -12.411], [-6.697, 4.349, -12.21], [-9.827, 3.816, -12.138], [-3.318, 4.146, -12.068], [-6.275, 1.343, -11.602], [-8.891, 1.409, -11.509], [-11.958, 1.916, -10.09], [-9.819, 4.998, -9.841], [-12.688, 4.91, -9.529], [-2.704, 4.132, -9.366], [-6.307, 3.101, -9.234], [-2.126, 1.774, -7.634], [-4.05, 5.992, -7.495], [-10.579, 1.666, -7.452], [-8.572, 0.058, -7.42], [-6.305, 1.332, -7.376], [-12.73, 0.231, -7.247], [-8.496, 4.501, -5.309], [-4.248, 4.501, -5.309], [-12.744, 4.501, -5.309], [-10.62, 2.953, -5.309], [-6.372, 2.953, -5.309], [-2.124, 2.953, -5.309], [-8.496, 0.047, -3.186], [-10.62, 1.5, -3.186], [-4.248, 0.047, -3.186], [-6.372, 1.5, -3.186], [-12.744, 0.047, -3.186], [-2.124, 1.5, -3.186], [-8.496, 4.501, -1.062], [-4.248, 4.501, -1.062], [-12.744, 4.501, -1.062], [-10.62, 2.953, -1.062], [-6.372, 2.953, -1.062], [-2.124, 2.953, -1.062], [-8.496, 0.047, 1.062], [-10.62, 1.5, 1.062], [-4.248, 0.047, 1.062], [-6.372, 1.5, 1.062], [-12.744, 0.047, 1.062], [-2.124, 1.5, 1.062], [-8.496, 4.501, 3.186], [-4.248, 4.501, 3.186], [-12.744, 4.501, 3.186], [-10.62, 2.953, 3.186], [-6.372, 2.953, 3.186], [-2.124, 2.953, 3.186], [-8.496, 0.047, 5.309], [-10.62, 1.5, 5.309], [-4.248, 0.047, 5.309], [-6.372, 1.5, 5.309], [-12.744, 0.047, 5.309], [-2.124, 1.5, 5.309], [-4.21, 4.449, 7.37], [-6.358, 2.951, 7.391], [-2.085, 2.906, 7.457], [-10.669, 2.917, 7.456], [-0.01, 4.516, 7.465], [-8.519, 4.451, 7.466], [-4.341, 5.992, 9.421], [-8.468, 0.083, 9.51], [-6.367, 1.595, 9.512], [-12.718, 6.009, 9.627], [-2.158, 1.497, 9.631], [-10.63, 1.575, 9.655], [-8.4, 2.94, 11.288], [-2.02, 3.182, 11.622], [-4.366, 4.636, 11.717], [-12.681, 4.749, 11.961], [-11.684, 2.158, 12.299], [-8.37, 5.881, 12.219], [-4.913, 1.654, 12.224], [-6.352, 4.924, 13.734], [-2.385, 2.138, 14.02], [-2.572, 5.175, 14.299], [-10.587, 5.409, 14.266], [-6.714, 2.154, 14.934], [-0.061, 2.786, 15.202], [-3.276, 2.181, 17.022], [-6.485, 5.246, 17.085], [-9.827, 2.313, 17.23], [-9.727, 5.307, 17.204], [-3.31, 5.176, 17.384], [-6.661, 2.241, 17.469], [-0.194, 2.14, 17.779], [-0.072, 5.178, 17.728], [0.093, 2.168, 20.649], [-9.36, 5.377, 20.113], [-6.302, 2.376, 20.277], [-3.224, 5.226, 20.359], [-3.097, 2.109, 23.409], [0.115, 5.069, 23.163], [-9.394, 2.635, 23.518], [-6.17, 5.6, 23.795]]}, "structure_relaxed_in_r2scan": {"lattice_angstrom": [[0.0, 6.001, 0.0], [-12.744, 0.0, 0.0], [-0.561, -0.058, 40.703]], "species": ["As", "As", "In", "Eu", "P", "P", "Eu", "Eu", "Eu", "In", "As", "Eu", "Eu", "Eu", "P", "As", "As", "In", "Eu", "In", "As", "In", "In", "P", "In", "P", "In", "P", "In", "As", "As", "As", "In", "In", "In", "In", "P", "In", "P", "In", "P", "As", "As", "As", "In", "In", "In", "In", "P", "In", "P", "In", "P", "As", "As", "As", "In", "In", "In", "In", "P", "In", "P", "In", "P", "As", "In", "In", "In", "As", "As", "In", "In", "P", "In", "P", "P", "Eu", "In", "As", "As", "In", "As", "Eu", "In", "P", "Eu", "Eu", "In", "In", "Eu", "Eu", "Eu", "P", "As", "P", "P", "Eu", "Eu", "Eu", "Eu", "Eu", "Eu", "Eu", "Eu", "Eu"], "cartesian_positions_angstrom": [[-2.542, 4.997, -17.821], [-12.123, 1.978, -17.515], [-8.994, 5.634, -16.795], [-1.272, 0.746, -15.437], [-6.97, 4.515, -15.138], [-4.033, 1.437, -15.381], [-3.982, 4.372, -14.982], [-10.738, 2.328, -14.645], [-6.812, 1.547, -14.69], [-9.397, 5.403, -13.957], [-13.07, 1.656, -12.88], [-3.364, 1.483, -12.289], [-0.226, 4.687, -12.434], [-6.556, 4.524, -12.006], [-9.777, 3.634, -12.064], [-3.307, 4.473, -12.093], [-6.299, 1.52, -11.704], [-8.951, 1.217, -11.706], [-11.883, 2.005, -10.076], [-9.754, 5.051, -9.892], [-12.619, 4.951, -9.582], [-2.638, 4.313, -9.385], [-6.376, 3.084, -9.194], [-2.091, 1.797, -7.637], [-4.028, 6.056, -7.464], [-10.581, 1.664, -7.463], [-8.602, 0.007, -7.451], [-6.333, 1.305, -7.355], [-12.73, 0.239, -7.258], [-8.496, 4.501, -5.309], [-4.248, 4.501, -5.309], [-12.744, 4.501, -5.309], [-10.62, 2.953, -5.309], [-6.372, 2.953, -5.309], [-2.124, 2.953, -5.309], [-8.496, 0.047, -3.186], [-10.62, 1.5, -3.186], [-4.248, 0.047, -3.186], [-6.372, 1.5, -3.186], [-12.744, 0.047, -3.186], [-2.124, 1.5, -3.186], [-8.496, 4.501, -1.062], [-4.248, 4.501, -1.062], [-12.744, 4.501, -1.062], [-10.62, 2.953, -1.062], [-6.372, 2.953, -1.062], [-2.124, 2.953, -1.062], [-8.496, 0.047, 1.062], [-10.62, 1.5, 1.062], [-4.248, 0.047, 1.062], [-6.372, 1.5, 1.062], [-12.744, 0.047, 1.062], [-2.124, 1.5, 1.062], [-8.496, 4.501, 3.186], [-4.248, 4.501, 3.186], [-12.744, 4.501, 3.186], [-10.62, 2.953, 3.186], [-6.372, 2.953, 3.186], [-2.124, 2.953, 3.186], [-8.496, 0.047, 5.309], [-10.62, 1.5, 5.309], [-4.248, 0.047, 5.309], [-6.372, 1.5, 5.309], [-12.744, 0.047, 5.309], [-2.124, 1.5, 5.309], [-4.262, 4.457, 7.402], [-6.366, 2.858, 7.498], [-2.1, 2.971, 7.427], [-10.664, 2.925, 7.461], [0.004, 4.554, 7.484], [-8.499, 4.403, 7.355], [-4.316, 5.978, 9.496], [-8.514, -0.136, 9.459], [-6.406, 1.479, 9.657], [-12.679, 6.146, 9.601], [-2.159, 1.549, 9.572], [-10.557, 1.618, 9.666], [-8.323, 1.973, 11.807], [-1.949, 3.226, 11.512], [-4.284, 4.768, 11.836], [-12.826, 5.01, 11.952], [-11.236, 2.89, 12.157], [-8.77, 4.899, 11.932], [-4.698, 1.797, 12.355], [-6.538, 4.818, 13.524], [-2.258, 2.149, 13.951], [-2.339, 5.211, 14.131], [-10.529, 5.661, 14.292], [-7.327, 1.974, 14.831], [0.045, 2.962, 14.961], [-3.209, 2.174, 16.842], [-6.482, 5.164, 16.95], [-9.686, 2.249, 17.245], [-9.697, 5.235, 17.202], [-3.202, 5.169, 17.027], [-6.426, 2.159, 17.247], [-0.029, 2.068, 17.42], [-0.023, 5.135, 17.487], [-0.092, 2.177, 20.203], [-9.42, 5.346, 20.081], [-6.505, 2.295, 20.031], [-3.525, 5.221, 19.943], [-3.228, 2.017, 22.664], [-0.001, 4.916, 22.802], [-9.637, 2.518, 22.597], [-6.217, 5.567, 23.021]]}}], "notes_on_the_results": {"notes": ["in cell 1 the two interfaces together are rich in the semiconductor's anions, as the search could choose among a face's endings and add atoms; a real contact with fewer to draw on could have another barrier", "in cell 1 none of the contact's atoms is clear of the semiconductor's, so the Fermi level is the reacted layer's, which needn't be a metal", "a thin film of so reactive a metal may not keep the strain whose energy is taken out of the interface energy, and that strain energy is worth about 0.01 J/m², or under 1% of the interface energy", "at electron barriers under 0.10 eV the Fermi level is inside r²SCAN's own conduction band, whose electrons may hold the barrier up", "in its cell the two crystals have mixed, so the interface isn't abrupt: the barrier there is that of the mixed layer found, and not of the contact's own crystal and face, and the interface energy includes the heat of that reaction, as far as this thin cell and short search let it go", "the search could add or remove atoms at the chemical potentials given, as if from a reservoir, and the interface energy includes what that gained; had the two crystals been their only source, with pure elements left over or the alloy's proportions shifted, the same cells would give −3.13 J/m², or less if those elements reacted in turn", "the learned potential has this contact's own cell up to 8% from r²SCAN's, so its choice of cells is less sure", "the learned potential has no spin; in r²SCAN the moments were started parallel, and some may have turned over; no other start was tried, though another order may lie lower, and the real crystal may be antiferromagnetic or nonmagnetic"]}, "run_times": ["structure search with the learned potential PET-MAD, 3 runs (76 to 110 atoms): 372 to 757 s each on 16 vCPUs (AMD EPYC).", "r²SCAN single point in our DFT code, with no result: 8,646 s on 16 vCPUs (AMD EPYC).", "r²SCAN relaxation in our DFT code (106 atoms): 1,688 s on 16 vCPUs (AMD EPYC).", "r²SCAN single point in our DFT code (106 atoms): 444 s on 16 vCPUs (Intel Xeon).", "r²SCAN relaxation of the bulk contact, strained and unstrained, in our DFT code (1 atoms): 61 s on 4 vCPUs (Intel Xeon)."]}